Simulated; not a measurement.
{"formula": "Ge2Sb2Te5", "space_group": "P-3m1", "property": "dielectric response", "method": {"name": "r²SCAN perturbation theory for the field, and r²SCAN+rVV10 finite displacements for the vibrations, at 0 K", "program": "dft", "known_error": "In our tests against measurements, in r²SCAN, electronic permittivities of main-group and closed-shell compounds were typically 4% too high (65 crystals)."}, "notes": ["Those differ slightly, which adds to the error of any difference between the runs, and can by itself fail a check.", "The indices and the reflectance, at normal incidence, hold well below the gap and above the vibrations, and the polarisability is by Clausius and Mossotti's relation. A single permittivity is a mean over directions, and the single index and the reflectance follow from the mean electronic permittivity. The principal indices are listed lowest first, and the birefringence is their spread.", "Tensors have x along a and y in the plane of a and b, and a Born tensor is that of the atom at its site's listed position, with a row for each direction of the field. An element's sites are numbered in the structure's order.", "The listed frequencies are harmonic, at Γ and transverse, with each degenerate set given once, and a negative one is imaginary. Stability away from Γ wasn't calculated.", "The remaining notes are on the crystal's structure and ground state.", "A crystal with this formula and space group has been made, but this one began from another, predicted structure, and needn't have the same arrangement of atoms.", "Without spin–orbit coupling, a narrow gap in r²SCAN+rVV10 of a compound of Sb, Te, Hg or Tl can be too wide as well as too narrow.", "With spin–orbit coupling a gap in r²SCAN+rVV10 is usually too narrow, so it needn't be nearer the real one than the gap without."], "caution": "Some of these results are doubtful; see the notes after them.", "values": {"static_permittivity": null, "electronic_permittivity": 48.3, "ionic_permittivity": null, "refractive_index": 6.95, "principal_refractive_indices": [5.831, 7.444, 7.444], "birefringence": 1.612, "reflectance_below_the_gap": 0.56, "electronic_polarisability_Å3_per_formula_unit": 60.3, "static_permittivity_tensor": null, "electronic_permittivity_tensor": [[55.4, 0, 0], [0, 55.4, 0], [0, 0, 34.0]], "born_charges_e": [{"site": "Ge", "mean": 7.78, "tensor": [[9.22, 0, 0], [0, 9.22, 0], [0, 0, 4.9]]}, {"site": "Sb", "mean": 8.07, "tensor": [[9.88, 0, 0], [0, 9.88, 0], [0, 0, 4.45]]}, {"site": "Te1", "mean": -7.53, "tensor": [[-8.93, 0, 0], [0, -8.93, 0], [0, 0, -4.72]]}, {"site": "Te2", "mean": -4.98, "tensor": [[-6.58, 0, 0], [0, -6.58, 0], [0, 0, -1.77]]}, {"site": "Te3", "mean": -7.11, "tensor": [[-8.04, 0, 0], [0, -8.04, 0], [0, 0, -5.23]]}], "infrared_active_frequencies_cm-1": [-55, 52, 70, 107, 110, 111, 124, 171], "permittivity_that_each_adds": null, "other_optical_frequencies_cm-1": [29, 45, 79, 96, 102, 118, 162, 173], "highest_polar_longitudinal_frequency_cm-1": 173}, "measured": ["Measured on Ge2Sb2Te5 (alloy, Fm-3m): electronic permittivity 37.1 (film, FTIR reflectance and ellipsometry).", "Measured on Ge2Sb2Te5 (alloy, P-3m1): highest zone-centre phonon 173.4 cm⁻¹ (Raman scattering at 633 nm).", "Measured on Ge2Sb2Te5 (hexagonal, P-3m1): refractive index 3.9 (film, at 650 nm)."], "structure": {"cell": {"a": 4.246, "c": 17.214}, "sites": [["Ge", "2d", "1/3", "2/3", 0.0993], ["Sb", "2c", 0, 0, 0.3134], ["Te", "1a", 0, 0, 0], ["Te", "2d", "1/3", "2/3", 0.4126], ["Te", "2d", "1/3", "2/3", 0.8038]], "relaxed_in": "r²SCAN+rVV10", "starting_structure": "a calculated one from the Materials Project"}, "ground_state": {"method": "r²SCAN+rVV10", "program": "dft", "energy_above_hull_meV_per_atom": 17, "magnetic_order": "none"}, "notes_on_the_results": {"notes": ["The least direct gap is only 0.31 eV in r²SCAN, whose gaps are usually too narrow, so the electronic permittivity and the figures that follow from it may be too large. In our tests r²SCAN's ε∞ was 7% above measurement in GaAs, but 29% in Cu₂O, whose band edge has d states.", "The static permittivity is too unsure to count as a result. A vibration at Γ is imaginary, at 55i cm⁻¹, so in r²SCAN+rVV10 the crystal would distort, unless zero-point motion or heat holds it. The ions' response holds only at a minimum. Moving the atoms along the vibration at 55i cm⁻¹ would lower the space group to Cm or C2, or further, depending on how its components are combined. From the electrons and the real vibrations alone, the static permittivity would be 62.3 in the plane of a and b and 58.7 along c, with a mean of 61.1.", "The lowest optical vibration's kinetic energy is 51% Ge, 34% Te and 15% Sb, and the highest one's 62% Sb and 36% Te.", "By site, the lowest vibration's kinetic energy is 51% Ge, 15% Sb, 13% Te3 and 11% Te1.", "Spin–orbit coupling closes the gap in r²SCAN+rVV10, so these values, which leave it out, may be far off.", "With so narrow a gap the electronic permittivity can be far off.", "The structure's symmetry forbids piezoelectricity."]}, "run_times": {"this_property": ["r²SCAN+rVV10 finite-difference Γ-point phonons with their ground state (9 atoms, 225 k-points): 60 s on 16 vCPUs (AMD EPYC).", "r²SCAN DFPT permittivity and Born charges with their ground state (9 atoms, 225 k-points, 1,024-point k-mesh for the field's response in a reduced basis): 6.1 min on 16 vCPUs (AMD EPYC).", "r²SCAN DFPT permittivity and Born charges with their ground state (9 atoms, 784 k-points, 1,936-point k-mesh for the density and further k-points of its own for the field's response): 2.5 min on 16 vCPUs (AMD EPYC).", "Together these used 2.5 vCPU-hours."]}}